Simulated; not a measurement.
{"formula": "AuInBi", "space_group": "C2/m", "property": "optical response and colour of a metal", "method": {"name": "r²SCAN+rVV10", "program": "dft", "known_error": "In our tests on 21 metals, its reflectance near 633 nm missed the measured one by 4 percentage points in the median, but by 19 to 28 in copper, TiN and AuAl₂, and in an earlier test by 38 in VN."}, "notes": ["The spectrum is that of independent particles, without local fields or spin–orbit coupling. The free electrons' damping isn't calculated, but taken as 0.1 eV. The transitions between bands are smeared by 0.1 eV, and their lifetimes, which would smooth peaks and dips, are left out.", "A reflectance is a flat surface's at normal incidence, and the colour is that of its mirror reflection in daylight. They and ε are means over polarisations. The film is free-standing and has that mean ε, and the sunlight is AM1.5G. The sphere is far smaller than the wavelength, and a value for a range is a mean over photon energy.", "r²SCAN+rVV10 puts the filled d bands of Au too high, so any transitions from them begin too low, in a true metal by some tenths of an eV. Local fields would change ε most for light polarised perpendicular to its layers.", "The lowest plasmon is taken as the first energy at which ε₁ rises through zero with an ε₂ under 2, or under 5 if that zero is sharp. The strongest peak of energy loss can lie far higher. Over 8 eV ε₁ often grazes zero, so the plasmon can be many eV wide, and another zero could have counted. Its energy hasn't been tested against measurement."], "structure": {"cell": {"a": 7.869, "b": 4.564, "c": 9.046, "beta": 107.31}, "sites": [["Au", "4i", 0.0955, 0, 0.2878], ["In", "4i", 0.2056, 0, 0.6154], ["Bi", "4i", 0.3766, 0, 0.135]], "relaxed_in": "r²SCAN+rVV10", "starting_structure": "a calculated one from the Alexandria database"}, "values": {"unscreened_plasma_energy_of_free_electrons_eV": 5.8, "least_unscreened_plasma_energy_over_polarisations_eV": 4.73, "polarisation_of_plasmon_and_onset": "in the direction in which the crystal conducts best", "lowest_plasmon_eV": 12.16, "interband_onset_eV": null, "reflectance_percent": {"450 nm": 68, "550 nm": 74, "633 nm": 76, "650 nm": 76}, "permittivity_at_633_nm": {"ε1": -22, "ε2": 24}, "interband_ε2": {"0.5 eV": 97, "0.75 eV": 74, "1 eV": 51, "1.25 eV": 38, "1.5 eV": 39, "2 eV": 22, "3 eV": 9.6, "5 eV": 4.5}, "plasmonic_quality_−ε1/ε2_at_633_nm": 0.91, "colour_CIELAB": {"L*": 89, "a*": 0, "b*": 4, "C*": 4}, "sunlight_absorbed_by_an_opaque_piece_percent": 25, "daylight_through_a_10_nm_film_percent": 19, "width_of_hyperbolic_range_eV": 0.0, "absorption_of_a_small_sphere_in_water_um2_per_um3": {"400 to 700 nm": 13, "700 to 1350 nm": 2.6}, "mean_interband_ε2_from_800_to_2500_nm": 58}, "ground_state": {"method": "r²SCAN+rVV10", "program": "dft", "energy_above_hull_meV_per_atom": 38, "magnetic_order": "none"}, "notes_on_the_results": {"notes": ["The free electrons' plasma energy is 5.80 eV (6.3 along b, 6.3 along a and 4.7 perpendicular to the ab plane). The plasmon is given for light polarised in the direction in which the crystal conducts best. With the transitions between bands, the lowest plasmon lies at 12.16 eV, where that polarisation's ε₁ rises through zero and ε₂, with the free electrons' part, is 0.87.", "Up to 8 eV, the mean ε₂ of the transitions between bands has a local peak of 104 at 0.6 eV. For light polarised in the direction in which the crystal conducts best, the ε₂ of the transitions between bands is already over 1 at 0.3 eV, the lowest energy that is looked at, so no onset is given. A clear window, in which it stays under 1 just above the plasmon, is looked for only where the plasmon lies under 5 eV.", "The absorption of a small sphere of it in water has no strong, clear peak between 0.5 and 5 eV, but rises to 116 μm² per μm³ by 5 eV. The sphere's plasmon needs ε₁ near −3.5 and a small ε₂.", "From 0.73 eV to 1.48 eV, ε₁ is negative for one polarisation and positive for another. But to count as hyperbolic it has to be larger in size than ε₂ in both, and no such range is 0.05 eV wide. Within that stretch it comes nearest at 1.27 eV, where ε is −37 + 34i along b and 15 + 50i perpendicular to the ab plane.", "The remaining notes are on the crystal's structure and ground state.", "The crystal's structure is within 0.1 Å of space group R-3m."]}, "run_times": {"this_property": ["r²SCAN+rVV10 single point with independent-particle optics (6 atoms, 400 k-points, 44 empty bands, k·p interpolation between the k-points): 68 min on 4 vCPUs (AMD EPYC)."]}}